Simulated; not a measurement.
{"formula": "Sr2(SeO4)F2", "space_group": "C2/c", "property": "band gap", "method": {"name": "HSE06, without phonons or spin–orbit coupling, but for the values that name the coupling", "program": "dft"}, "notes": ["Coordinates of k are in the reciprocal axes of the conventional cell."], "values": {"band_gap_eV": 6.16, "gap_type": "indirect", "valence_top_at": "zone-boundary point k = (0.5, 0.5, 0)", "conduction_bottom_at": "Γ", "least_direct_gap_eV": 6.48, "least_direct_gap_at": "Γ", "band_gap_with_spin_orbit_eV": 6.17}, "structure": {"cell": {"a": 13.871, "b": 4.566, "c": 8.744, "beta": 109.37}, "sites": [["Sr", "8f", 0.1635, 0.0221, 0.0796], ["Se", "4e", 0, 0.4562, 0.25], ["O", "8f", 0.0017, 0.2407, 0.4024], ["O", "8f", 0.1041, 0.343, 0.8021], ["F", "8f", 0.2452, 0.463, 0.6229]], "relaxed_in": "r²SCAN", "starting_structure": "a guess, made by putting other elements into another crystal's structure, and relaxing or resizing it with learned potentials"}, "ground_state": {"method": "r²SCAN", "program": "dft", "energy_above_hull_meV_per_atom": 2, "band_gap_eV": 4.84, "magnetic_order": "none"}, "notes_on_the_results": {"notes": ["The gap with spin–orbit coupling is HSE06's, plus the 0.01 eV that the coupling adds to the gap in r²SCAN on this structure."], "on_the_method": {"known_error": "In our tests on 19 crystals other than halides to which it gave over 6 eV, HSE06 missed the measured gap, mostly an edge of absorption, by 0.65 eV on average, and was usually too narrow."}}, "run_times": {"this_property": ["HSE06 single point with band energies (18 atoms, 30 k-points, bands at 4 k-points): 24 s on 16 vCPUs (AMD EPYC).", "r²SCAN+SOC single point with band energies (18 atoms, 36 k-points, with a search for the band edges over many further k-points): 15 s on 16 vCPUs (AMD EPYC).", "Together these used 10 vCPU-minutes.", "Of these, the runs added for a study of the band edges with spin–orbit coupling (methods run: r²SCAN+SOC) used 4.0 vCPU-minutes.", "A calculation may also rest on runs that weren't added for it."]}}